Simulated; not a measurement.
{"material": "amorphous Si₉₀Y₁₀ oxynitride with 63% N", "nominal_atomic_percent": {"N": 37.63, "O": 22.1, "Si": 36.25, "Y": 4.03}, "how_its_cells_were_made": "The learned potential PET-MAD-S 1.6 cooled 6 melts of about 101 atoms (starting temperature 3500 to 4200 K) at 77 to 93 K/ps, with its pressure corrected to DFT's, to 45% of their starting temperature, and then to 300 K in a few ps. VASP, in r²SCAN+rVV10 without spin, then relaxed each glass's atoms and volume at 0 K. Springs kept the hot anions from pairing. So fast a quench leaves more disorder than a real glass has, and the composition may really crystallise or unmix.", "cell": "Number 4 of 6. One cell's values scatter about the glass's.", "atoms_in_the_cell": {"N": 38, "O": 23, "Si": 37, "Y": 4}, "structure": {"method": "A learned potential's quench, last relaxed in r²SCAN+rVV10 by our DFT code.", "cubic_cell_side_angstrom": 10.657, "positions_angstrom": {"N": [[10.14, 4.11, 5.83], [3.6, 2.34, 4.74], [4.95, 4.64, 5.64], [3.46, 9.35, 4.11], [3.55, 2.67, 1.89], [0.95, 6.07, 4.49], [9.42, 0.51, 1.38], [6.52, 6.64, 10.57], [7.93, 7.84, 3.38], [7.34, 10.55, 2.99], [2.04, 4.3, 6.01], [6.18, 2.7, 3.68], [8.78, 2.1, 4.0], [0.85, 5.51, 1.87], [4.73, 0.66, 3.29], [6.14, 0.51, 8.12], [7.83, 8.86, 0.78], [3.89, 3.18, 7.63], [1.13, 3.88, 8.46], [1.18, 3.47, 3.42], [0.34, 6.33, 7.3], [6.65, 0.59, 0.24], [10.17, 2.02, 9.64], [5.31, 8.95, 9.54], [6.73, 6.7, 5.81], [2.66, 9.04, 8.95], [8.51, 1.53, 7.09], [9.67, 10.04, 4.22], [0.08, 10.0, 7.07], [4.0, 0.67, 10.21], [7.28, 4.95, 3.72], [5.39, 3.09, 10.42], [2.78, 7.21, 2.43], [1.1, 7.19, 10.5], [9.79, 7.86, 5.45], [0.78, 2.41, 1.31], [5.39, 8.46, 1.96], [2.96, 9.2, 1.04]], "O": [[2.75, 2.97, 10.05], [6.35, 5.15, 7.96], [4.26, 9.06, 6.76], [9.39, 4.18, 2.5], [2.41, 0.06, 5.77], [3.95, 6.93, 0.05], [4.48, 6.8, 7.8], [9.22, 4.34, 8.42], [1.18, 0.09, 10.5], [8.78, 10.56, 9.46], [7.42, 3.53, 5.99], [8.8, 7.5, 9.05], [7.68, 2.47, 9.44], [6.42, 0.71, 5.52], [10.4, 4.52, 0.05], [7.56, 2.9, 1.46], [1.85, 1.36, 7.92], [1.91, 8.05, 6.08], [0.19, 1.66, 5.77], [8.05, 9.57, 6.54], [0.12, 7.93, 2.83], [2.0, 0.78, 3.2], [9.18, 6.59, 0.77]], "Si": [[5.53, 5.94, 6.73], [7.23, 0.27, 6.87], [3.04, 9.12, 5.7], [6.28, 0.86, 3.92], [0.71, 4.67, 7.08], [2.73, 10.14, 10.29], [0.03, 6.1, 0.53], [2.51, 7.56, 0.71], [6.37, 4.0, 4.86], [1.05, 0.65, 6.7], [3.56, 3.57, 5.99], [8.18, 10.46, 0.35], [6.81, 2.3, 0.18], [3.96, 2.27, 0.22], [10.36, 3.68, 9.34], [5.4, 7.87, 0.27], [0.24, 3.93, 2.0], [1.26, 6.7, 2.97], [1.95, 2.27, 2.54], [8.07, 7.36, 10.53], [2.46, 2.79, 8.46], [5.55, 0.02, 9.63], [7.01, 8.94, 2.33], [3.25, 0.51, 4.22], [0.62, 7.07, 5.8], [9.58, 9.56, 5.93], [0.9, 4.36, 4.75], [4.14, 8.47, 8.3], [4.52, 2.38, 3.27], [8.84, 1.43, 8.79], [8.97, 0.56, 3.14], [9.56, 8.36, 3.79], [9.36, 2.49, 5.7], [7.32, 6.54, 4.27], [0.09, 1.2, 0.39], [3.71, 8.71, 2.54], [8.03, 3.44, 2.94]], "Y": [[0.48, 8.32, 8.67], [8.59, 6.03, 7.33], [6.17, 2.8, 7.74], [4.99, 5.23, 9.72]]}}, "density": {"method": "The volume that VASP's r²SCAN+rVV10 gave after the learned potential's quench.", "known_error": "It was 4% from the measured density (root mean square) in 45 oxide glasses and dense films.", "g_per_cm3": 3.15}, "thermal_conductivity": {"method": "Calculated by the harmonic theory of Allen and Feldman, in r²SCAN+rVV10 without spin, by our plane-wave PAW DFT code. That relaxed the cell's atoms again at its volume, to 0.003 eV/Å, and found its force constants by perturbation theory, at 500 eV and Γ. They were interpolated to 4×4×4 wavevectors, with the long-ranged forces of the Born charges. A mode's diffusivity sums its couplings to the others by the heat flux, and we gave that sum's delta function a Gaussian's standard deviation of 1.6 meV, which is four spacings of the lower half of the modes. The modes have Bose–Einstein statistics, and the structure is frozen at every temperature. Anharmonicity, the long free paths of sound waves, any electrons' heat and a film's interfaces are left out.", "known_error": "It usually reads low, and it failed its check on films. For about 55 bulk oxide glasses at room temperature, it gave a median 0.8 of the measured value, and 0.65 to 1.1 for eight in ten. About a quarter of those were measured as diffusivities, which we multiplied by our own heat capacities. For 19 oxide and nitride films the median was 0.8 too, but that range was 0.5 to 1.6, and it predicted the changes between one laboratory's films no better than assuming none. In–Zn and In–Ga–Zn oxides read 0.45 to 0.75, and no oxide of Hf or Zr could be checked. Other temperatures are nearly unchecked, and the cold values can be much lower still, as Si₃N₄'s was at 100 K.", "at_300_k_w_per_m_k": 1.12, "along_x_y_and_z_at_300_k_w_per_m_k": [1.19, 1.01, 1.15], "by_temperature_w_per_m_k": {"100 K": 0.437, "150 K": 0.682, "200 K": 0.869, "250 K": 1.01, "300 K": 1.12, "400 K": 1.26, "500 K": 1.35, "600 K": 1.41}}, "dielectric_response": {"method": "Perturbation theory in r²SCAN+rVV10 by our DFT code, on a shifted 2×2×2 mesh, with the ions' part from the harmonic modes at Γ. One soft mode can dominate that part in a cell.", "known_error": "These weren't themselves checked against measurements. In 356 oxide cells both constants were a median 2% above those of a method in VASP, whose static constant erred by about 25% against measured oxides. That one was 1.6 to 1.8 times too high for five of nine films with much La or Zr, and only 0.4 to 0.6 of the four highest measured constants, those of Nb₂O₅, SrTa₂O₆, LaLuO₃ and a bismuth borate.", "electronic_dielectric_constant": 3.58, "static_dielectric_constant": 8.86, "mean_born_charges_e": {"N": -2.36, "O": -2.03, "Si": 3.29, "Y": 3.68}}, "run_times": ["r²SCAN+rVV10 relaxation, perturbation theory with a field and Allen–Feldman sums in our DFT code (102 atoms): 347 s on 16 vCPUs (AMD EPYC)."]}